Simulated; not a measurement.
{"formula": "Ag3Au8In2", "space_group": "Cmmm", "property": "electric field gradients and quadrupole couplings", "method": {"name": "r²SCAN", "program": "dft", "known_error": "These runs use's own PAW data, which differ from the ground state's."}, "notes": ["The gradients are for atoms at rest. Vzz is the tensor's principal value of largest size. A coupling is the size of eQVzz/h, for the isotope's tabulated quadrupole moment Q (Stone, IAEA, INDC(NDS)-0833, 2021). A site's number counts its element's sites in the structure's order.", "Spin–orbit coupling is left out, which can move the gradients at and beside Au and In. In our tests it moved some heavy elements' by next to nothing, and Bi's in Bi₂Se₃ by over half."], "caution": "Some of these results are doubtful; see the notes after them.", "values": {"sites": {"Ag1": {"Vzz_1e21_V_per_m2": -3.12, "asymmetry": 0.26}, "Ag2": {"Vzz_1e21_V_per_m2": -5.41, "asymmetry": 0.04}, "Au1": {"Vzz_1e21_V_per_m2": 13.7, "asymmetry": 0.05, "Vzz_axis": "along b", "isotope": "197Au", "quadrupole_coupling_size_MHz": 181, "highest_NQR_line_MHz": 90.4}, "Au2": {"Vzz_1e21_V_per_m2": 17.5, "asymmetry": 0.29, "Vzz_axis": "along b", "isotope": "197Au", "quadrupole_coupling_size_MHz": 231, "highest_NQR_line_MHz": 117}, "Au3": {"Vzz_1e21_V_per_m2": 17.3, "asymmetry": 0.16, "Vzz_axis": "at 85° to its shortest bond (to Au)", "isotope": "197Au", "quadrupole_coupling_size_MHz": 228, "highest_NQR_line_MHz": 115}, "In": {"Vzz_1e21_V_per_m2": -13.2, "asymmetry": 0.24, "isotope": "115In", "quadrupole_coupling_size_MHz": 246, "highest_NQR_line_MHz": 40.7}}}, "structure": {"cell": {"a": 7.825, "b": 16.966, "c": 3.926}, "sites": [["Ag", "2a", 0, 0, 0], ["Ag", "4h", 0.2795, 0, 0.5], ["Au", "4j", 0, 0.1251, 0.5], ["Au", "4j", 0, 0.3679, 0.5], ["Au", "8p", 0.2461, 0.3739, 0], ["In", "4i", 0, 0.2474, 0]], "relaxed_in": "r²SCAN", "starting_structure": "a calculated one from the Alexandria database"}, "ground_state": {"method": "r²SCAN", "program": "dft", "energy_above_hull_meV_per_atom": 52, "magnetic_order": "none"}, "notes_on_the_results": {"notes": ["By Löwdin's projections in the DFT code, Au1's d orbitals hold 9.72 electrons, and dxy + dx²−y² − (dxz + dyz)/2 − dz² is −0.01, with z along the axis of Vzz; Au2's d orbitals hold 9.71 electrons, and dxy + dx²−y² − (dxz + dyz)/2 − dz² is −0.02, with z along the axis of Vzz; Au3's d orbitals hold 9.72 electrons, and dxy + dx²−y² − (dxz + dyz)/2 − dz² is −0.02, with z along the axis of Vzz. These counts move charge from anions to cations, so they compare only between sites with like neighbours, and to about 0.03 electron. A positive imbalance makes Vzz more positive, but uneven p orbitals, which aren't counted, often outweigh it.", "The gradient at Au1, Au2 and Au3 is less sure than the known error says. Those of linear gold(I) were 11 to 38% too small, and those of square-planar gold(III) up to 1.9 mm/s off, most of all where the measured one is near zero.", "At Ag1, Ag2 and In, a coarser mesh of k-points may change the gradient by up to a quarter, or by 0.04 × 10²¹ V/m² where it is small."]}, "run_times": {"this_property": ["r²SCAN single point with electric field gradients (13 atoms, 704 k-points): 3.1 min on 4 vCPUs (Intel Xeon).", "r²SCAN single point with electric field gradients on a coarser k-mesh as a check (13 atoms, 360 k-points): 2.0 min on 4 vCPUs (Intel Xeon).", "r²SCAN single point (13 atoms, 360 k-points): 35 s on 16 vCPUs (Intel Xeon).", "Together these used 30 vCPU-minutes."]}}